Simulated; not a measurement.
{"formula": "Ti8VBi2", "space_group": "C2/m", "property": "orbital make-up of the electronic states", "method": {"name": "r²SCAN, with Löwdin's projections of the states", "program": "our DFT code", "known_error": "In our tests on 61 crystals, our DFT code and VASP agreed within 0.05 eV on a centre and 1 point on a share nine times in ten, but another choice of orbitals often changes a share by 10 to 60% of itself, and typically moves a centre by 0.1 eV, or by 0.3 for an early metal's d and 0.7 for a metal's p."}, "notes": ["Our DFT code projects the states on free atoms' orbitals, made orthogonal by Löwdin's method, and our own script averages over energy, so counts and shares are approximate.", "A shell's centre is the mean energy of the middle 80% of its filled states, over all its element's atoms, and its marks are the means around their 10% and 90% points. Its count includes its share of the bonds, so a formally empty shell has one too.", "Energies are from the Fermi level, and states are counted down to −17 eV. A shell may have gaps between its marks, so its centre is a mean and needn't be a level. Weight in a distant band can pull a mark far out, and the centre too.", "Densities of states are of both spins, and are converged to about 5%, except beside narrow peaks and in dips. Those at the Fermi level are averaged over about 0.1 eV, so beside a steep edge they take in its tail.", "The rest of the states lies in shells that aren't named, such as most elements' outer s, or in no orbital, as between the atoms. Most metals' empty p shells aren't projected on, so their neighbours' counts and shares take in part of that weight.", "These states are calculated without spin–orbit coupling, which would split Bi 6p.", "The remaining notes are on the crystal's structure and ground state.", "r²SCAN can give a metal moments that are too large, or that the real one lacks, and can choose the wrong order."], "structure": {"cell": {"a": 14.406, "b": 4.81, "c": 6.292, "beta": 112.11}, "sites": [["Ti", "4i", 0.1021, 0, 0.4075], ["Ti", "4i", 0.1374, 0, 0.8763], ["Ti", "4i", 0.3375, 0, 0.8365], ["Ti", "4i", 0.4957, 0, 0.2514], ["V", "2a", 0, 0, 0], ["Bi", "4i", 0.3061, 0, 0.3244]], "relaxed_in": "r²SCAN", "starting_structure": "a calculated one from the Alexandria database"}, "values": {"filled_shells": {"Ti 3d": {"electrons_per_atom": 3.0, "centre_eV": -1.3, "lower_mark_eV": -3.3, "upper_mark_eV": -0.3}, "V 3d": {"electrons_per_atom": 4.0, "centre_eV": -1.38, "lower_mark_eV": -2.2, "upper_mark_eV": -0.5}, "Bi 6s": {"electrons_per_atom": 1.6, "centre_eV": -12.03, "lower_mark_eV": -12.5, "upper_mark_eV": -9.5}, "Bi 6p": {"electrons_per_atom": 3.8, "centre_eV": -3.89, "lower_mark_eV": -5.4, "upper_mark_eV": -1.9}}, "states_at_the_fermi_level_per_eV_per_atom": 0.62, "mean_states_per_eV_per_atom_in_ranges_from_the_fermi_level": {"−1.5 to 0 eV": 1.18, "−0.3 to 0 eV": 0.84, "0 to 0.3 eV": 0.69, "0 to 1.5 eV": 1.05}, "shares_at_the_fermi_level_percent": {"Ti 3d": 83, "V 3d": 6, "Bi 6p": 2, "the rest": 8}, "states_at_the_fermi_level_per_eV_per_atom_of_its_element": {"Ti 3d": 0.71, "V 3d": 0.42, "Bi 6s": 0.009, "Bi 6p": 0.076}}, "ground_state": {"method": "r²SCAN", "program": "our DFT code", "energy_above_hull_meV_per_atom": 78, "magnetic_order": "antiferromagnetic"}, "notes_on_the_results": {"notes": ["Within 1.5 eV of the Fermi level the density of states, per eV and atom and averaged over about 0.1 eV, is highest (1.65) at −0.95 eV. It stays above half of that from −2.18 to −0.12 eV, which reaches beyond those 1.5 eV. Within 1.5 eV of the Fermi level it is lowest (0.62) at +0.05 eV."]}, "run_times": {"this_property": ["Our DFT code, r²SCAN single point with density of states (22 atoms, 8×8×8 k-mesh, 15×15×15 k-mesh for the density of states, spin-polarised): 21 min on 16 vCPUs (Intel Xeon)."]}}